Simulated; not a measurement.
{"formula": "CeAuAl", "space_group": "Pnma", "property": "Bader charges", "method": {"name": "r²SCAN, with Bader's analysis of the density", "program": "our DFT code", "known_error": "In our tests on over 100 crystals, our DFT code's and VASP's mean charges of an element differed by 0.01 e in the median, and by about 0.3 e at most, in perchlorates, where our DFT code's match a calculation with all the electrons."}, "notes": ["A Bader charge is not an oxidation state: in a salt it's usually smaller, and in an alloy it also counts how the atoms share the space.", "Our own script averages the atoms' charges, and gives any maximum of the density on a bond between two like atoms of a non-metal or metalloid to those atoms.", "Electrons between the atoms, as in an electride, count as an atom's unless the density has a maximum there.", "The values leave out spin–orbit coupling.", "The remaining notes are on the crystal's structure and ground state.", "r²SCAN leaves the 4f electron of trivalent Ce at the Fermi level, which can make an insulator a metal. A partly filled 4f shell has several states in r²SCAN, and a calculation can end in one that is up to 0.1 eV per atom above the lowest.", "r²SCAN can give a metal moments that are too large, or that the real one lacks, and can choose the wrong order."], "caution": "The crystal's structure or ground state is in some doubt; see the notes after the results.", "structure": {"cell": {"a": 7.567, "b": 4.595, "c": 7.74}, "sites": [["Ce", "4c", 0.0098, 0.25, 0.1953], ["Au", "4c", 0.2973, 0.25, 0.9082], ["Al", "4c", 0.1716, 0.25, 0.5811]], "relaxed_in": "r²SCAN", "starting_structure": "a calculated one from the Materials Project"}, "values": {"mean_charges_e": {"Ce": 1.44, "Au": -2.43, "Al": 0.99}, "mean_basin_volumes_Å3": {"Ce": 21.7, "Au": 32.5, "Al": 13.1}}, "ground_state": {"method": "r²SCAN", "program": "our DFT code", "energy_above_hull_meV_per_atom": 0, "magnetic_order": "ferromagnetic", "kind_of_order_is_decided_in_this_method": false}, "notes_on_the_results": {"notes": ["The remaining notes are on the crystal's structure and ground state.", "The crystal's relaxation began in space group P6_3/mmc with 6 atoms in the primitive cell, and didn't keep that symmetry.", "Learned potentials relaxed some other structures of this formula and put them higher, and DFT didn't calculate them, so one may still be lower.", "The magnetic order is undecided, since the lowest states are too close to rank with confidence."]}, "run_times": {"this_property": ["Our DFT code, r²SCAN single point with Bader charges (24 atoms, 288 k-points, spin-polarised): 12 min on 16 vCPUs (AMD EPYC)."]}}